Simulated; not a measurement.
{"formula": "CsSnS3", "space_group": "P-1", "property": "band gap", "method": {"name": "HSE06, without phonons or spin–orbit coupling, but for the values that name the coupling", "program": "dft", "known_error": "In our tests on 150 semiconductors to which it gave 1 to 4 eV, HSE06 missed the measured gap by 0.3 eV on average, and was up to about 1 eV too narrow in ionic ones."}, "notes": ["The change that spin–orbit coupling makes to the gap is from HSE06 made self-consistent with it.", "Coordinates of k are in the reciprocal axes of the conventional cell."], "values": {"band_gap_eV": 2.72, "gap_type": "indirect", "valence_top_at": "zone-boundary point k = (0.5, −0.5, 0)", "conduction_bottom_at": "zone-boundary point k = (0, 0.5, 0)", "least_direct_gap_eV": 2.86, "least_direct_gap_at": "zone-boundary point k = (0, 0.5, 0)", "band_gap_with_spin_orbit_eV": 2.72, "least_direct_gap_with_spin_orbit_eV": 2.86}, "measured": ["Measured: band gap 2.44 eV (triclinic)."], "structure": {"cell": {"a": 6.794, "b": 7.002, "c": 7.706, "alpha": 94.4, "beta": 115.46, "gamma": 109.41}, "sites": [["Cs", "2i", 0.2342, 0.1845, 0.3703], ["Sn", "2i", 0.2242, 0.5166, 0.9259], ["S", "2i", 0.1695, 0.6109, 0.6066], ["S", "2i", 0.2217, 0.6971, 0.2066], ["S", "2i", 0.3386, 0.2235, 0.9463]], "relaxed_in": "r²SCAN+rVV10", "starting_structure": "a calculated one from the Materials Project"}, "ground_state": {"method": "r²SCAN+rVV10", "program": "dft", "energy_above_hull_meV_per_atom": 0, "band_gap_eV": 2.01, "band_gap_with_spin_orbit_eV": 2.01, "magnetic_order": "none"}, "run_times": {"this_property": ["HSE06 single point with band energies, 2 runs (10 atoms): 10 s (18 k-points, bands at 2 k-points) and 21 s (36 k-points, bands at 6 k-points) on 16 vCPUs (AMD EPYC).", "HSE06+SOC single point with band energies (10 atoms, 18 k-points, bands at 2 k-points): 80 s on 16 vCPUs (AMD EPYC).", "Together these used 30 vCPU-minutes."]}}